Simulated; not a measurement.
{"subject": "A step of wet etching: the Ge–Ge bond of GeH₂(GeH₃)–GeH₃, attacked in water by HF with H₃O⁺, with 3 further water molecules", "context": "The cluster is a free molecule that stands for one site of germanium, with no lattice to hold it. The etchant is met in acidified HF. Clusters and etchants are crossed systematically, so this needn't be a workable etch, and one step's rate isn't a film's etch rate.", "cluster_smiles": "[GeH3][GeH2:1][GeH3:2]", "etchant_smiles": "[FH:3].[OH3+]", "numbered_atoms": "1 is the centre, 2 leaves it, and 3 or an atom like it attacks. Protons on N, O, S and halogens are free to move, so the names are of the starting forms.", "total_charge": 1, "method": {"search": "A learned potential (OrbMol-v2), with a correction for the solvent that we fitted to DFT, searched at random for the complexes, intermediates and saddles, with protons passing directly or by way of the other molecules. It kept only paths on which the named etchant breaks the named bond, though a water may bind the centre too, and which leave the cluster's other bonds whole. So an attack by another of the molecules, on another bond or on a capping group may be faster. Most of that search ran on a quicker network that we taught to copy the potential, which then refined the lowest. All structures are closed shells, so no path by way of radicals, or of the solid's own electrons and holes, was searched.", "structures_and_vibrations": "B3LYP-D4 in PySCF, in a C-PCM continuum of water with SMD's radii (but at least 2 Å for metals), then converged the lowest candidates, followed each saddle downhill to both its ends by relaxations in short steps, and gave the vibrations, by differences of its forces. Its basis is def2-SVP on H to F, and def2-TZVP on heavier atoms without the main groups' f functions, with diffuse functions on N, chalcogens and halogens. Every structure, vibration and energy here is from DFT or beyond. ", "energies": "Final energies are single points by PySCF, in the def2-TZVPD basis with density fitting, in SMD's continuum of water at 25 °C, with SMD18's radii for Br and I and at least 2 Å for each metal. Elements past Kr have def2's scalar-relativistic core potentials, and there is no other relativity, no spin–orbit coupling and no counterpoise correction. The second continuum is C-PCM, with 1.2 times the van der Waals radii (1.32 Å for H, and at least 2.4 Å for metals) and no surface tensions. The values in a vacuum are on the same structures. There most ions with two or more negative charges don't bind their last electrons, which only the basis holds in. CCSD(T) is a composite estimate of its basis limit in a vacuum, with ωB97M-V's solvation energy added: Hartree–Fock in quadruple zeta, MP2's correlation extrapolated from triple and quadruple zeta (both by PySCF), and Psi4's DLPNO-CCSD(T) less its local MP2 in triple zeta, with its normal cut-offs, but for a tight one on pairs and looser ones on triples. The bases are jun-cc-pV(n+d)Z for H, B to F and Al to Cl, cc-pwCVnZ for the d block, and aug-cc-pwCVnZ less its highest diffuse shell for the heavier p block, with core potentials from Cu on. The d block's outer cores and the heavier p block's d shells are correlated, and other cores are frozen. On 14 small reactions of ours, the local approximation was 0.014 eV (0.6% of their mean size) from canonical CCSD(T) on average, and at most 0.04 eV (3%), and bound every complex a little too weakly.", "charges_and_bond_orders": "Charges, Wiberg's bond orders (both in intrinsic atomic orbitals) and frontier levels are ωB97M-V's in SMD. Atoms are numbered by their lines in that point's own structure, and angles are in degrees.", "free_energies": "A free energy adds to each method's energy the zero-point and thermal terms of a rigid rotor and harmonic oscillator, with Grimme's free-rotor entropy for soft modes, at 1 mol/L. Each state is the lowest arrangement that was found for it, with no symmetry number or entropy of conformers, so values are for one bond. Changes of conformer and of hydrogen bonds, the moves of protons away from an intermediate's centre or within the reactants' and products' complexes, and a metal's uptake of water are all taken to be fast.", "barriers_and_rates": "The barrier is the largest rise in free energy along the path, from the separate reactants, their complex, or any intermediate that is reached before that rise's top. B3LYP-D4, with estimated thermal terms, judges which minima off the path are so reached. But where such a minimum seemed deep enough to raise the barrier, and its way in lay within about 30 kJ/mol of that top, ωB97M-V at 25 °C settles it for all methods. Every method's barrier is along the path that is lowest by ωB97M-V, which needn't be its own lowest. Rates are Eyring's, with no tunnelling or recrossing. The continuum is that of pure water at 25 °C at every temperature, which is a rough stand-in for a hot or concentrated bath, and its own entropy is counted in the energy. Bringing molecules together costs a gas's entropy here, so a barrier from the separate reactants probably grows too fast with temperature, by roughly 15 kJ/mol in 100 K, and these rates give no reliable activation energy."}, "known_errors": "These calculations missed their check against measurements, in every method. On 31 measured rates of molecules in water, ωB97M-V's barriers are 13 kJ/mol (17%) off on average, which is over a hundredfold in rate. It orders 49 of 53 clearly different pairs of molecules' rates rightly, but its differences are about as far off as the measured ones are large. Against 19 etch rates of Si, Ge and their compounds, each taken as one site's barrier, it's 27 kJ/mol (30%) off, and orders only 16 of 21 clear pairs rightly, so it doesn't predict selectivities. Its 22 activation energies are 30 kJ/mol (51%) too low on average. No molecule tested an oxidation, fluoride's attack on Si, or any bond of Si or Ge but Si–O, and nothing tested HfO₂, ZrO₂, a low-k film or any III–V compound but AlN. For bonds of Ge, ωB97M-V rightly makes SiGe slower than Si in TMAH, but with a barrier 40 kJ/mol (46%) too high. That of Ge in H₂O₂ is 57 (83%) too high, which wrongly makes it slower than Si there, though it really etches far faster. In our own tests, three new searches in place of the one, with an earlier and less thorough way of following them up, moved 102 barriers by 4 kJ/mol (6%) on average, 13 of them by over 10, and by at most 26. Converging and vibrating the structures again in a triple-zeta basis on every atom moved 21 smaller cases' barriers by 1.2 kJ/mol (1.4%) on average, and by at most 4. The forces leave out the grid's response. Adding it, on a finer grid, moved 34 structures' free energies by 0.3 kJ/mol on average (0.4% of a typical barrier), and by at most 3.", "separate_reactants": {"about": "The zero of every level is the cluster alone at 1 mol/L, and the etchant together with its waters at 1 mol/L, each in the continuum. That leaves out the coming together of HF and H₃O⁺ from a dilute bath, whose free energy is +21 kJ/mol by ωB97M-V at 1 mol/L, from three waters round each.", "cluster": {"centre": "Ge2", "centre's_charge": 0.15, "centre's_neighbours": [{"atoms": "Ge2–Ge3", "group": "GeH₃, which leaves", "length_ang": 2.437, "bond_order": 0.99, "charge": 0.28}, {"atoms": "Ge2–Ge1", "group": "GeH₃", "length_ang": 2.437, "bond_order": 0.99, "charge": 0.28, "angle_from_the_leaving_atom": 111}, {"atoms": "Ge2–H7", "group": "H", "length_ang": 1.546, "bond_order": 0.97, "charge": -0.08, "angle_from_the_leaving_atom": 110}, {"atoms": "Ge2–H8", "group": "H", "length_ang": 1.546, "bond_order": 0.97, "charge": -0.08, "angle_from_the_leaving_atom": 110}], "highest_filled_eV": -9.348, "lowest_empty_eV": 1.337}, "etchant_with_its_waters": {"molecules": "HF + H₃O⁺ + 3 H₂O", "highest_filled_eV": -12.274, "imaginary_modes_counted_as_real_per_cm": ["30i"]}}, "mechanism": "direct: no adduct of the new group was found to lie on the path", "lowest_path_found": [{"point": "the reactants' complex", "molecules": "Ge₃H₈ + HF + H₃O⁺ + 3 H₂O", "free_energy_at_25_C_kJ_per_mol": {"ωB97M-V": 28.8, "PBE0-D3(BJ)": 25.9, "r²SCAN-D4": 28.7, "LC-ωPBE-D3(BJ)": 25.6, "ωB97M-V in C-PCM": 62.2}, "energy_without_thermal_terms_by_ωB97M-V_kJ_per_mol": -27.3, "centre": "Ge2", "centre's_charge": 0.14, "centre's_neighbours": [{"atoms": "Ge2–Ge3", "group": "GeH₃, which leaves", "length_ang": 2.437, "bond_order": 1.0, "charge": 0.27}, {"atoms": "Ge2–Ge1", "group": "GeH₃", "length_ang": 2.438, "bond_order": 0.99, "charge": 0.27, "angle_from_the_leaving_atom": 111}, {"atoms": "Ge2–H12", "group": "H", "length_ang": 1.543, "bond_order": 0.96, "charge": -0.08, "angle_from_the_leaving_atom": 110}, {"atoms": "Ge2–H13", "group": "H", "length_ang": 1.546, "bond_order": 0.97, "charge": -0.07, "angle_from_the_leaving_atom": 109}]}, {"point": "saddle 1", "what": "Between the two ends of its descents, Ge2–F4 forms, Ge2–Ge3 breaks, H19 moves from O8 to O5, H23 moves from O7 to Ge3 and H26 moves from F4 to O8.", "unstable_mode_per_cm": "221i", "that_mode_mostly_changes": ["Ge3–H23", "O7–H23"], "free_energy_at_25_C_kJ_per_mol": {"ωB97M-V": 175.6, "PBE0-D3(BJ)": 178.5, "r²SCAN-D4": 173.5, "LC-ωPBE-D3(BJ)": 188.0, "ωB97M-V in C-PCM": 205.2}, "energy_without_thermal_terms_by_ωB97M-V_kJ_per_mol": 122.3, "centre": "Ge2", "centre's_charge": 0.67, "centre's_neighbours": [{"atoms": "Ge2–Ge3", "group": "GeH₃, which leaves", "length_ang": 3.302, "bond_order": 0.15, "charge": -0.22}, {"atoms": "Ge2–Ge1", "group": "GeH₃", "length_ang": 2.436, "bond_order": 0.97, "charge": 0.28, "angle_from_the_leaving_atom": 88}, {"atoms": "Ge2–F4", "group": "F", "length_ang": 1.881, "bond_order": 0.49, "charge": -0.59, "hydrogen_bonds_accepted": 1, "angle_from_the_leaving_atom": 167}, {"atoms": "Ge2–H12", "group": "H", "length_ang": 1.532, "bond_order": 0.94, "charge": -0.09, "angle_from_the_leaving_atom": 85}, {"atoms": "Ge2–H13", "group": "H", "length_ang": 1.535, "bond_order": 0.94, "charge": -0.07, "angle_from_the_leaving_atom": 69}], "other_changing_bonds": [{"atoms": "Ge3–H23", "length_ang": 2.029, "bond_order": 0.35}, {"atoms": "O5–H19", "length_ang": 1.094, "bond_order": 0.54}, {"atoms": "O7–H23", "length_ang": 1.117, "bond_order": 0.52}, {"atoms": "O8–H19", "length_ang": 1.363, "bond_order": 0.29}]}, {"point": "the products' complex", "molecules": "Ge₂H₅F + GeH₄ + H₃O⁺ + 3 H₂O", "free_energy_at_25_C_kJ_per_mol": {"ωB97M-V": 16.6, "PBE0-D3(BJ)": 35.5, "r²SCAN-D4": 30.4, "LC-ωPBE-D3(BJ)": 23.6, "ωB97M-V in C-PCM": 39.3}, "energy_without_thermal_terms_by_ωB97M-V_kJ_per_mol": -30.0, "centre": "Ge2", "centre's_charge": 0.74, "centre's_neighbours": [{"atoms": "Ge2–Ge3", "group": "GeH₄, which leaves", "length_ang": 4.497, "bond_order": 0, "charge": 0.38}, {"atoms": "Ge2–Ge1", "group": "GeH₃", "length_ang": 2.438, "bond_order": 0.97, "charge": 0.29}, {"atoms": "Ge2–F4", "group": "F", "length_ang": 1.849, "bond_order": 0.54, "charge": -0.56, "hydrogen_bonds_accepted": 2}, {"atoms": "Ge2–H12", "group": "H", "length_ang": 1.538, "bond_order": 0.95, "charge": -0.08}, {"atoms": "Ge2–H13", "group": "H", "length_ang": 1.536, "bond_order": 0.95, "charge": -0.08}], "imaginary_modes_counted_as_real_per_cm": ["53i"]}], "barrier": {"at_25_C_kJ_per_mol": {"ωB97M-V": 175.6, "PBE0-D3(BJ)": 178.5, "r²SCAN-D4": 173.5, "LC-ωPBE-D3(BJ)": 188.0, "ωB97M-V in C-PCM": 205.2}, "range_over_the_methods_kJ_per_mol": 31.7, "that_range_as_percent_of_ωB97M-V's_barrier": 18, "by_ωB97M-V_it_runs": "from the separate reactants to saddle 1", "its_parts_by_ωB97M-V_kJ_per_mol": {"energy_in_a_vacuum": 206.6, "the_continuum": -84.2, "zero_point_energy": 0.9, "thermal_enthalpy": 1.6, "minus_T_times_entropy": 50.8}, "the_same_rise_by_the_structures'_B3LYP-D4_kJ_per_mol": 182.3}, "rates": [{"celsius": 25, "barrier_by_ωB97M-V_kJ_per_mol": 175.6, "log10_of_the_rate_per_second_with_1_mol_per_L_of_etchant_with_its_parts_together": {"ωB97M-V": -18.0, "PBE0-D3(BJ)": -18.5, "r²SCAN-D4": -17.6, "LC-ωPBE-D3(BJ)": -20.1, "ωB97M-V in C-PCM": -23.2}}, {"celsius": 80, "barrier_by_ωB97M-V_kJ_per_mol": 185.5, "log10_of_the_rate_per_second_with_1_mol_per_L_of_etchant_with_its_parts_together": {"ωB97M-V": -14.6, "PBE0-D3(BJ)": -15.0, "r²SCAN-D4": -14.2, "LC-ωPBE-D3(BJ)": -16.4, "ωB97M-V in C-PCM": -18.9}}], "another_path": {"mechanism": "dissociative: the bond breaks before the new group binds", "points": ["the reactants' complex", {"point": "saddle 2", "what": "Between the two ends of its descents, Ge2–Ge3 breaks, H17 moves from F4 to Ge3 and H24 moves from O6 to F4.", "unstable_mode_per_cm": "1106i", "that_mode_mostly_changes": ["F4–H17", "Ge3–H17"], "free_energy_at_25_C_kJ_per_mol": {"ωB97M-V": 180.5, "PBE0-D3(BJ)": 177.6, "r²SCAN-D4": 172.0, "LC-ωPBE-D3(BJ)": 182.5, "ωB97M-V in C-PCM": 201.4}, "energy_without_thermal_terms_by_ωB97M-V_kJ_per_mol": 131.7, "centre": "Ge2", "centre's_charge": 0.32, "centre's_neighbours": [{"atoms": "Ge2–Ge3", "group": "GeH₄, which leaves", "length_ang": 2.716, "bond_order": 0.48, "charge": 0.45}, {"atoms": "Ge2–Ge1", "group": "GeH₃", "length_ang": 2.433, "bond_order": 0.98, "charge": 0.32, "angle_from_the_leaving_atom": 110}, {"atoms": "Ge2–H12", "group": "H", "length_ang": 1.535, "bond_order": 0.96, "charge": -0.04, "angle_from_the_leaving_atom": 116}, {"atoms": "Ge2–H13", "group": "H", "length_ang": 1.539, "bond_order": 0.94, "charge": -0.05, "angle_from_the_leaving_atom": 82}], "other_changing_bonds": [{"atoms": "Ge3–H17", "length_ang": 1.848, "bond_order": 0.38}, {"atoms": "F4–H17", "length_ang": 1.376, "bond_order": 0.2}, {"atoms": "O6–H24", "length_ang": 1.021, "bond_order": 0.66}]}, {"point": "intermediate 1", "what": "an intermediate with the bond broken and nothing in its place", "molecules": "Ge₂H₅⁺ + GeH₄ + HF + 4 H₂O", "free_energy_at_25_C_kJ_per_mol": {"ωB97M-V": 123.2, "PBE0-D3(BJ)": 136.7, "r²SCAN-D4": 136.2, "LC-ωPBE-D3(BJ)": 133.6, "ωB97M-V in C-PCM": 151.8}, "energy_without_thermal_terms_by_ωB97M-V_kJ_per_mol": 82.7, "centre": "Ge2", "centre's_charge": 0.52, "centre's_neighbours": [{"atoms": "Ge2–Ge3", "group": "GeH₄, which leaves", "length_ang": 3.177, "bond_order": 0.18, "charge": 0.66}, {"atoms": "Ge2–Ge1", "group": "GeH₃", "length_ang": 2.44, "bond_order": 0.97, "charge": 0.34, "angle_from_the_leaving_atom": 96}, {"atoms": "Ge2–H12", "group": "H", "length_ang": 1.535, "bond_order": 0.96, "charge": -0.04, "angle_from_the_leaving_atom": 88}, {"atoms": "Ge2–H13", "group": "H", "length_ang": 1.534, "bond_order": 0.97, "charge": -0.04, "angle_from_the_leaving_atom": 112}]}, {"point": "held point 1", "what": "No lower saddle was found for this part, in which Ge2–F4 forms and H17 moves from F4 to O5. In its place this is the structure relaxed with Ge2–F4 held apart, from which DFT falls to the bonded side when it's let go.", "force_left_on_that_bond_eV_per_ang": 0.1, "free_energy_at_25_C_kJ_per_mol": {"ωB97M-V": 129.4, "PBE0-D3(BJ)": 145.4, "r²SCAN-D4": 146.5, "LC-ωPBE-D3(BJ)": 139.0, "ωB97M-V in C-PCM": 171.8}, "energy_without_thermal_terms_by_ωB97M-V_kJ_per_mol": 91.6, "centre": "Ge2", "centre's_charge": 0.51, "centre's_neighbours": [{"atoms": "Ge2–Ge3", "group": "GeH₄, which leaves", "length_ang": 3.21, "bond_order": 0.17, "charge": 0.66}, {"atoms": "Ge2–Ge1", "group": "GeH₃", "length_ang": 2.44, "bond_order": 0.98, "charge": 0.33, "angle_from_the_leaving_atom": 96}, {"atoms": "Ge2–F4", "group": "FH", "length_ang": 3.367, "bond_order": 0, "charge": -0.58, "hydrogen_bonds_accepted": 0, "angle_from_the_leaving_atom": 176}, {"atoms": "Ge2–H12", "group": "H", "length_ang": 1.532, "bond_order": 0.96, "charge": -0.04, "angle_from_the_leaving_atom": 110}, {"atoms": "Ge2–H13", "group": "H", "length_ang": 1.534, "bond_order": 0.97, "charge": -0.04, "angle_from_the_leaving_atom": 88}], "other_imaginary_modes_counted_as_real_per_cm": ["15i"]}, "the products' complex"], "barrier_at_25_C_kJ_per_mol": {"ωB97M-V": 180.5, "PBE0-D3(BJ)": 177.6, "r²SCAN-D4": 172.0, "LC-ωPBE-D3(BJ)": 182.5, "ωB97M-V in C-PCM": 201.4}}, "net_reaction": {"about": "That bond's reaction with the neutral reagent, between separate molecules in the continuum with no explicit water, each at 1 mol/L but for water, which is pure. Against eight measured equilibria, ωB97M-V's net reactions are 28 kJ/mol (109%) too favourable for the four in which HF replaces a borate's OH, and 6 (47%) off on average for the rest. Against the NBS tables (Wagman et al., J. Phys. Chem. Ref. Data 11, Suppl. 2, 1982), ωB97M-V in SMD hydrates a lone HF 14 kJ/mol (43%) too weakly, and a water 4 kJ/mol (16%) too strongly, which by itself makes the side with HF too high.", "smiles": "F + [GeH3][GeH2][GeH3] >> [F][GeH2][GeH3] + [GeH4]", "free_energy_at_25_C_kJ_per_mol": {"ωB97M-V": -25.9, "PBE0-D3(BJ)": -11.1, "r²SCAN-D4": -23.6, "LC-ωPBE-D3(BJ)": -20.6, "CCSD(T)": -14.6, "ωB97M-V in C-PCM": -20.6}, "energy_without_thermal_terms_by_ωB97M-V_kJ_per_mol": -13.9}, "starts_in_the_search": 8723, "series": ["Ge–GeH₃, with H or GeH₃ on the centre, in which what changes is the number of GeH₃ groups on the centre", "Ge(GeH₃)–GeH₃, with H or OH on the centre, in which what changes is the number of OH groups on the centre", "Ge(GeH₃)–GeH₃, with H or F on the centre, in which what changes is the number of F groups on the centre", "MH₂ with two M′H₃ groups, one of which leaves, in which what changes is the elements M and M′", "GeH₂(GeH₃)–GeH₃ with each etchant"], "structures_ang": {"the separate cluster": ["Ge 0.078 -1.775 1.013", "Ge -0.942 0.286 0.205", "Ge 0.616 1.564 -1.163", "H 1.325 -1.458 1.865", "H -0.905 -2.591 1.881", "H 0.518 -2.656 -0.175", "H -2.202 -0.053 -0.624", "H -1.400 1.145 1.406", "H -0.028 2.865 -1.689", "H 1.074 0.728 -2.376", "H 1.867 1.945 -0.344"], "the reactants' complex": ["Ge -0.388 -0.031 3.262", "Ge -1.663 -0.431 1.222", "Ge -0.854 -2.405 0.044", "F -0.414 2.765 -1.742", "O 2.029 0.280 0.153", "O 1.464 -0.716 -2.316", "O -0.856 0.603 -2.579", "O 0.878 2.431 0.415", "H -0.861 -0.972 4.389", "H 1.115 -0.291 3.025", "H -0.549 1.427 3.747", "H -1.579 0.803 0.301", "H -3.154 -0.626 1.582", "H -1.300 -2.405 -1.434", "H -1.398 -3.687 0.710", "H 0.687 -2.469 0.081", "H 0.343 2.600 -0.428", "H 1.671 -0.367 0.785", "H 1.848 -0.099 -0.747", "H -0.630 1.766 -2.131", "H 2.123 -0.545 -3.009", "H 1.362 -1.682 -2.286", "H -1.479 0.160 -1.977", "H -0.010 0.077 -2.521", "H 1.377 1.456 0.308", "H 0.238 2.358 1.147"], "saddle 1": ["Ge 1.611 -0.319 -1.363", "Ge -0.259 -1.572 -0.433", "Ge 1.622 -2.183 2.212", "F -1.409 -1.651 -1.919", "O -0.969 2.405 -1.461", "O -1.292 1.785 1.067", "O 0.951 0.862 2.087", "O -1.957 0.720 -2.949", "H 1.369 -0.170 -2.878", "H 2.919 -1.089 -1.123", "H 1.699 1.076 -0.725", "H -1.224 -0.921 0.563", "H -0.078 -3.081 -0.212", "H 0.649 -3.298 2.751", "H 2.574 -2.052 3.466", "H 2.546 -3.060 1.289", "H -1.095 2.151 -0.489", "H -0.009 2.434 -1.628", "H -1.412 1.643 -2.108", "H 0.068 1.171 1.696", "H -2.015 1.141 1.169", "H -1.571 2.570 1.569", "H 1.079 -0.242 1.975", "H 0.925 1.045 3.044", "H -2.920 0.831 -3.006", "H -1.803 -0.192 -2.594"], "the products' complex": ["Ge -0.671 -2.539 2.381", "Ge -1.030 -2.972 0.009", "Ge 2.184 0.137 0.486", "F -1.752 -1.405 -0.654", "O -0.902 2.270 -1.092", "O 1.270 3.628 -0.756", "O -1.599 0.881 0.951", "O -0.697 0.227 -2.636", "H 0.217 -1.297 2.547", "H -2.036 -2.310 3.051", "H 0.017 -3.773 2.989", "H -2.137 -3.976 -0.353", "H 0.210 -3.139 -0.883", "H 3.078 1.022 -0.405", "H 1.463 1.024 1.516", "H 3.059 -0.894 1.219", "H 0.223 -0.017 -2.825", "H -0.027 2.780 -0.967", "H -1.150 1.795 -0.215", "H -1.719 0.024 0.492", "H 2.067 3.071 -0.759", "H 1.410 4.272 -1.469", "H -0.846 0.734 1.548", "H 1.151 -0.588 -0.387", "H -0.759 1.509 -1.767", "H -1.023 -0.465 -2.023"], "saddle 2": ["Ge -0.487 0.225 -2.324", "Ge -0.098 2.255 -1.040", "Ge -1.611 2.219 1.216", "F 1.018 0.752 1.209", "O 1.775 -2.732 -0.017", "O 0.089 -1.556 1.490", "O -2.347 -1.582 0.626", "O 2.946 -0.308 -0.398", "H 0.339 -0.925 -1.739", "H -0.086 0.495 -3.784", "H -1.989 -0.099 -2.241", "H 1.343 2.758 -0.877", "H -1.032 3.429 -1.381", "H -1.431 3.673 1.658", "H -1.526 1.216 2.368", "H -2.840 1.989 0.333", "H 0.018 1.533 0.676", "H 2.354 -3.348 0.459", "H 2.329 -1.929 -0.205", "H -2.754 -2.462 0.668", "H -0.858 -1.588 1.111", "H 0.722 -2.115 0.893", "H -2.432 -1.310 -0.303", "H 0.428 -0.595 1.418", "H 2.316 0.177 0.181", "H 3.817 -0.171 0.003"], "intermediate 1": ["Ge 2.916 -1.038 -1.636", "Ge 1.982 1.212 -1.773", "Ge -1.069 0.326 -1.831", "F 0.168 -2.252 1.417", "O -2.553 -1.901 1.476", "O 1.286 -0.136 1.216", "O -2.907 0.818 1.435", "O -0.411 1.886 1.400", "H 3.694 -1.287 -2.937", "H 1.739 -2.012 -1.504", "H 3.841 -1.097 -0.415", "H 1.772 1.857 -3.150", "H 2.255 2.250 -0.677", "H -0.754 -0.153 -3.245", "H -1.971 1.551 -1.723", "H -1.233 -0.760 -0.777", "H 0.357 0.995 -1.314", "H -1.586 -2.065 1.483", "H -2.888 -2.329 2.279", "H -2.812 -0.166 1.490", "H 0.649 -1.342 1.343", "H 1.949 -0.017 1.914", "H -1.337 1.525 1.399", "H -3.392 1.070 2.235", "H -0.346 2.426 0.597", "H 0.649 0.637 1.296"], "held point 1": ["Ge 1.151 -0.012 -2.086", "Ge 0.600 -1.395 -0.153", "Ge 2.920 -0.235 1.739", "F -1.673 -2.769 -2.222", "O -2.363 -0.439 -2.529", "O -0.197 2.092 1.023", "O -0.076 0.823 3.488", "O -2.449 0.886 -0.140", "H 0.767 -0.806 -3.340", "H 2.667 0.227 -2.026", "H 0.374 1.304 -1.980", "H -0.752 -1.294 0.560", "H 1.244 -2.781 -0.022", "H 2.800 -0.919 3.098", "H 2.842 1.289 1.726", "H 3.896 -0.865 0.752", "H -1.965 -1.819 -2.340", "H -3.256 -0.391 -2.907", "H -2.410 0.052 -1.669", "H 0.778 1.054 3.882", "H 0.581 1.864 0.492", "H -0.954 1.671 0.556", "H 1.435 -0.580 1.100", "H -0.078 1.278 2.613", "H -2.710 0.232 0.530", "H -3.173 1.534 -0.144"]}, "run_times": ["search by a learned potential (OrbMol-v2) plus a model of solvation (26 atoms): 722 s on 32 vCPUs (AMD EPYC).", "convergence of saddles, with the descents to their ends, by B3LYP-D4 in C-PCM water, in PySCF, 3 runs (26 atoms): 752 to 1,235 s each on 8 vCPUs (AMD EPYC).", "relaxation of the lowest candidates by B3LYP-D4 in C-PCM water, in PySCF, 3 runs (26 atoms): 544 to 833 s each on 8 vCPUs (AMD EPYC).", "vibrations by B3LYP-D4 in C-PCM water, in PySCF, 6 runs (26 atoms): 816 to 973 s each on 16 vCPUs (AMD EPYC, Intel Xeon).", "search by a learned potential (OrbMol-v2) plus a model of solvation, 2 runs (11 to 15 atoms): 83 to 392 s each on 16 vCPUs (AMD EPYC).", "relaxation of the lowest candidates by B3LYP-D4 in C-PCM water, in PySCF, 5 runs (2 to 15 atoms): 12 to 165 s each on 4 vCPUs (AMD EPYC, Intel Xeon).", "vibrations by B3LYP-D4 in C-PCM water, in PySCF, 5 runs (2 to 15 atoms): 7 to 311 s each on 4 vCPUs (AMD EPYC).", "search by a learned potential (OrbMol-v2) plus a model of solvation, 3 runs (2 to 8 atoms): 11 to 151 s each on 4 vCPUs (AMD EPYC).", "def2-TZVPD single points in PySCF, in four functionals in SMD water, and in ωB97M-V also in C-PCM and a vacuum, 11 runs (2 to 26 atoms): 11 to 870 s each on 4 vCPUs (AMD EPYC, Intel Xeon)."]}